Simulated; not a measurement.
{"formula": "CaZn2As2", "space_group": "P-3m1", "property": "point defect", "of": {"defect": "Ca vacancy"}, "method": {"name": "r²SCAN supercell at one k-point, searched from several starting structures in PBEsol, corrected for its size, and set against HSE06's band edges", "program": "VASP 6.6.1, with our DFT code for the band edges and the permittivity, and pydefect 0.10.1 for the correction", "known_error": "This sort of defect wasn't checked systematically, but donors' levels deeper than 0.1 eV were 0.4 eV from measured ones on average, and anion vacancies' 0.6 eV; formation energies were 0.5 eV off for Schottky and Frenkel pairs, nearly all in halides, and a like calculation of neutral oxygen vacancies was 0.8 eV off."}, "notes": ["Charges from +2 to −2 were calculated, in a supercell of 50 atoms whose images lie 10.0 Å apart. There, at one mean-value k-point, away from Γ, VASP relaxed eleven defect structures with PBEsol, and then, with r²SCAN, the best at each charge that the defect held. A relaxation stops, often at its first step in the second functional, once it is predicted to gain under 4 meV more in the first or 8 meV in the second, and that gain is counted. One that runs out of steps may have up to 50 meV left. The size correction (after Kumagai and Oba) uses a static permittivity of 18 to 21 by axis.", "At a charge of 0 or above, the vacancy's holes can bond the anions around it in many ways. So further starting structures brought those anions together, or moved one towards the empty site. The most promising new structures, if any, were also relaxed in r²SCAN, and count where it finds them clearly lower. A still lower one isn't ruled out."], "caution": "Some of these results are doubtful; see the notes after them.", "values": {"host_band_gap_eV": 1.28, "stable_charges": [0, -1, -2], "transition_levels": [{"charges": "0/-1", "above_valence_band_eV": 0.01, "below_conduction_band_eV": 1.27, "kind": "shallow acceptor"}, {"charges": "-1/-2", "above_valence_band_eV": 0.06, "below_conduction_band_eV": 1.22, "kind": "shallow acceptor"}], "formation_energy_with_fermi_level_at_valence_band_top_eV": {"0": 0.99, "-1": 1.01, "-2": 1.07}, "formation_energy_with_fermi_level_in_mid_gap_eV": -0.21, "growth_for_these_energies": {"favours_the_defect": "most", "chemical_potentials_from_elements_at_0_K_eV": {"Ca": -3.14}, "in_equilibrium_with": ["solid Zn₃As₂ from the Materials Project", "solid ZnAs₂ from the Materials Project"]}, "opposite_growth": {"chemical_potentials_from_elements_at_0_K_eV": {"Ca": -1.85}, "in_equilibrium_with": ["solid Ca₄Zn₅₁ from the Materials Project", "solid Ca₂ZnAs₂ (structure by analogy)"], "adds_to_formation_energy_eV": 1.29}}, "structure": {"cell": {"a": 4.146, "c": 6.99}, "sites": [["Ca", "1a", 0, 0, 0], ["Zn", "2d", "1/3", "2/3", 0.3691], ["As", "2d", "1/3", "2/3", 0.7404]], "relaxed_in": "r²SCAN", "starting_structure": "a measured one from the Crystallography Open Database"}, "ground_state": {"method": "r²SCAN", "program": "our DFT code", "energy_above_hull_meV_per_atom": 0, "magnetic_order": "none"}, "notes_on_the_results": {"notes": ["Aligned by the mean electrostatic potential, HSE06's valence-band top lies 0.18 eV below r²SCAN's, and its conduction-band bottom 0.24 eV above r²SCAN's, whose gap is 0.87 eV with the supercell's settings. Unless it is said below, a deep level stays put while those edges move, so its depth changes by that edge's shift.", "The level (0/−1) is shallow: no deeper state of its hole was found by a search that began in PBEsol, and a hydrogen-like model with a calculated band mass of 0.39 free-electron masses binds it by roughly 0.015 eV. The level (−1/−2) is shallow: no deeper state of its hole was found by a search that began in PBEsol, and a hydrogen-like model with a calculated band mass of 0.39 free-electron masses binds it by roughly 0.059 eV.", "At a charge of −2, its 6 nearest As (at first 3.00 Å away) move by under 0.05 Å on average, and its 6 nearest Zn (at first 3.52 Å away) move about 0.05 Å inwards.", "With the Fermi level at the valence-band top, the formation energy is 2.90 eV at a charge of +2 and 3.33 eV at +1. By these runs those charges are never stable, and in a larger cell the defect may not keep them.", "With the Fermi level less than 0.75 eV below the conduction-band bottom its energy is below zero, so it would form until it had pushed the Fermi level back.", "The remaining notes are on the crystal's structure and ground state.", "At its size, the gap in r²SCAN is typically 20 to 40% too narrow, by our tests, and can be under half the real one."]}, "run_times": {"this_property": ["Our DFT code, r²SCAN single point (5 atoms, 144 k-points): 6 s on 4 vCPUs (AMD EPYC).", "Our DFT code, HSE06 single point with band energies (5 atoms, 196 k-points, bands at 1 k-point): 22 s on 16 vCPUs (AMD EPYC).", "Our DFT code, r²SCAN single point with band energies (5 atoms, 240 k-points, bands at 4 k-points): 5 s on 4 vCPUs (AMD EPYC).", "Our DFT code, r²SCAN DFPT Γ-point phonons, permittivity and Born charges with their ground state (5 atoms, 243 k-points, 1,125-point k-mesh for the density and further k-points of its own for the field's response): 39 s on 16 vCPUs (AMD EPYC).", "pydefect, finite-size charge corrections, 8 runs: 2 to 3 s each on 4 vCPUs (AMD EPYC), summing to 18 s.", "Its runs, timed or not, include those on the perfect crystal, and any on an element, but not those behind its hull of competing phases."]}}